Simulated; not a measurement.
{"formula": "CuGe2Te4", "space_group": "P-42m", "property": "Bader charges", "method": {"name": "r²SCAN+rVV10, with Bader's analysis of the density", "program": "our DFT code", "known_error": "In our tests on over 100 crystals, our DFT code's and VASP's mean charges of an element differed by 0.01 e in the median, and by about 0.3 e at most, in perchlorates, where our DFT code's match a calculation with all the electrons."}, "notes": ["A Bader charge is not an oxidation state: in a salt it's usually smaller, and in an alloy it also counts how the atoms share the space.", "Our own script averages the atoms' charges, and gives any maximum of the density on a bond between two like atoms of a non-metal or metalloid to those atoms.", "Electrons between the atoms, as in an electride, count as an atom's unless the density has a maximum there.", "The values leave out spin–orbit coupling."], "values": {"mean_charges_e": {"Cu": 0.18, "Ge": 0.38, "Te": -0.23}, "mean_basin_volumes_Å3": {"Cu": 16.7, "Ge": 22.3, "Te": 36.1}}, "structure": {"cell": {"a": 5.898, "c": 5.912}, "sites": [["Cu", "1a", 0, 0, 0], ["Ge", "2f", 0.5, 0, 0.5], ["Te", "4n", 0.2644, 0.2644, 0.2129]], "relaxed_in": "r²SCAN+rVV10", "starting_structure": "a calculated one from the Alexandria database"}, "ground_state": {"method": "r²SCAN+rVV10", "program": "our DFT code", "energy_above_hull_meV_per_atom": 63, "magnetic_order": "none"}, "run_times": {"this_property": ["Our DFT code, r²SCAN+rVV10 single point with Bader charges (7 atoms, 432 k-points): 30 s on 4 vCPUs (AMD EPYC)."]}}